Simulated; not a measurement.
{"formula": "NH4CdBr3", "space_group": "Pnma", "property": "spin–orbit splittings at the band edges", "method": {"name": "r²SCAN with spin–orbit coupling", "program": "dft", "known_error": "In our tests on 11 semiconductors with no atom heavier than tellurium, r²SCAN's split-off energies were typically 5% under the measured ones (in Carrier and Wei, arXiv:cond-mat/0403409), while its gaps are usually too narrow, and its spin splittings have had only one test against measurement (Sakano et al., arXiv:1205.3005)."}, "notes": ["The bands, and so the gap, were made self-consistent with spin–orbit coupling, with no atom moved.", "The crystal has an inversion, which with time reversal keeps every level twofold, so no band's spins are split.", "Coordinates of k are in the reciprocal axes of the conventional cell.", "The remaining notes are on the crystal's structure and ground state.", "The gap in r²SCAN+rVV10 is typically 20 to 30% too narrow, by our tests."], "structure": {"cell": {"a": 9.53, "b": 4.134, "c": 15.418}, "sites": [["N", "4c", 0.0512, 0.25, 0.1743], ["H", "4c", 0.0801, 0.25, 0.1104], ["H", "4c", 0.1381, 0.25, 0.2134], ["H", "8d", -0.011, 0.0517, 0.1868], ["Cd", "4c", 0.3372, 0.25, 0.9443], ["Br", "4c", 0.2198, 0.25, 0.7854], ["Br", "4c", 0.3321, 0.25, 0.5055], ["Br", "4c", 0.475, 0.25, 0.1047]], "relaxed_in": "r²SCAN+rVV10", "starting_structure": "a calculated one from the Materials Project"}, "values": {"r²SCAN_gap_without_the_coupling_eV": 3.47, "r²SCAN_gap_with_the_coupling_eV": 3.41, "valence_top_at": "near k = (0, 0.19, 0.5)", "conduction_bottom_at": "Γ", "valence_spin_splitting_meV": 0, "valence_spin_splitting_coefficient_α_eV_Å": 0, "conduction_spin_splitting_meV": 0, "conduction_spin_splitting_coefficient_α_eV_Å": 0}, "ground_state": {"method": "r²SCAN+rVV10", "program": "dft", "energy_above_hull_meV_per_atom": 0, "magnetic_order": "none"}, "notes_on_the_results": {"notes": ["Without the coupling, neither edge is a threefold level that lies clear of the other bands, so no split-off energy is given."]}, "run_times": {"this_property": ["r²SCAN single point (36 atoms, 16 k-points): 15 s on 4 vCPUs (AMD EPYC).", "r²SCAN single point (36 atoms, 72 k-points): 13 s on 16 vCPUs (AMD EPYC).", "r²SCAN single point with band energies, 2 runs (36 atoms, 16 k-points): 9 s (bands at 11 k-points) and 18 s (bands at 46 k-points) on 16 vCPUs (AMD EPYC).", "r²SCAN+SOC single point with band energies (36 atoms, 16 k-points, with a search for the band edges over many further k-points): 27 s on 16 vCPUs (AMD EPYC).", "Together these used 19 vCPU-minutes."]}}